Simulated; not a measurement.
{"formula": "NaBaP", "space_group": "P-62m", "property": "piezoelectric response", "method": {"name": "r²SCAN+rVV10, from the Berry phases and stresses of strained cells, the Born charges and the vibrations at Γ, at 0 K, with the response to a field in r²SCAN", "program": "dft", "known_error": "In our tests of r²SCAN on three crystals like wurtzite, d₃₃ was 2 to 20% from the measured one, and a soft crystal's coefficients, or those whose electrons' and atoms' parts largely cancel, can be much further off."}, "notes": ["The coefficients are the independent ones of one domain, in Voigt's notation, with x along a and y in the plane of a and b. e is for a held strain, and d for a free crystal. Both change sign in the inverted crystal.", "The remaining notes are on the crystal's structure and ground state.", "The gap in r²SCAN+rVV10 is typically 20 to 30% too narrow, by our tests."], "caution": "Some of these results are doubtful; see the notes after them.", "values": {"largest_longitudinal_e_C_per_m2": 0.03, "largest_longitudinal_d_pC_per_N": 0.8, "largest_shear_d_pC_per_N": 1.6, "size_of_hydrostatic_d_pC_per_N": 0.0, "largest_longitudinal_g_mV_m_per_N": 5.3, "largest_thickness_coupling_k2_percent": 0.0, "largest_shear_thickness_coupling_k2_percent": 0.0, "largest_clamped_film_e31f_C_per_m2": 0.04, "largest_harvesting_figure_GPa": 0.01, "e_C_per_m2": {"e11": 0.03}, "d_pC_per_N": {"d11": 0.8}, "elastic_constants_GPa": {"C11": 62.9, "C12": 20.9, "C13": 22.8, "C33": 78.7, "C44": 29.3}}, "structure": {"cell": {"a": 7.902, "c": 4.67}, "sites": [["Na", "3f", 0.2417, 0, 0], ["Ba", "3g", 0.5859, 0, 0.5], ["P", "1b", 0, 0, 0.5], ["P", "2c", "1/3", "2/3", 0]], "relaxed_in": "r²SCAN+rVV10", "starting_structure": "a measured one from the Crystallography Open Database"}, "ground_state": {"method": "r²SCAN+rVV10", "program": "dft", "energy_above_hull_meV_per_atom": 0, "magnetic_order": "none"}, "notes_on_the_results": {"notes": ["The longitudinal e is largest in size along a, at +0.03 C/m². Of that, −0.18 comes from the electrons with the atoms held, and +0.21 from the atoms' shifts, to which the vibration at 188 cm⁻¹ (85% P and 15% Na, by kinetic energy) gives +0.12.", "A plate's most nearly longitudinal thickness vibration has a coupling k² of under 0.1%, however the plate is cut. A shear thickness vibration's k² is under 0.1% in any cut.", "In a film that its substrate holds in the plane, the transverse coefficient e₃₁,f, which is the charge on its faces for a stretch in the plane, is up to 0.04 C/m² in size, with the film's normal along a. The harvesting figure e₃₁,f²/ε is under 0.1 GPa.", "In size, the largest longitudinal d is 0.8 pC/N, along a. The largest voltage coefficient g of a plate with electrodes on its faces, which is d over the free crystal's permittivity, both along its normal, is 5.3 mV m/N, along a. The largest shear coefficient of any cut is 1.6 pC/N in size, with the field along the lattice's [1 −1 0], and the shear in a plane that contains the field. The crystal isn't polar, so an equal pressure on all sides gives no polarisation.", "No total e here reaches 0.1 C/m², and two programs' values can differ by 0.02 C/m², so e and the figures that follow from it are rough."]}, "run_times": {"this_property": ["r²SCAN+rVV10 finite-difference Γ-point phonons with their ground state (9 atoms, 112 k-points): 43 s on 16 vCPUs (AMD EPYC).", "r²SCAN DFPT permittivity and Born charges with their ground state (9 atoms, 112 k-points, further k-points of its own for the field's response): 29 s on 16 vCPUs (AMD EPYC).", "r²SCAN+rVV10 single point with Berry-phase polarisation, 3 runs (9 atoms, 175 k-points): 14 to 16 s each on 4 vCPUs (AMD EPYC), summing to 45 s.", "r²SCAN+rVV10 single point with Berry-phase polarisation, 2 runs (9 atoms, 175 k-points): 7 to 9 s each on 16 vCPUs (AMD EPYC).", "Together these used 26 vCPU-minutes."]}}